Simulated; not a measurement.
{"formula": "CaRh2Ga2", "space_group": "I4/mmm", "property": "orbital make-up of the electronic states", "method": {"name": "r²SCAN, with Löwdin's projections of the states", "program": "our DFT code", "known_error": "In our tests on 61 crystals, our DFT code and VASP agreed within 0.05 eV on a centre and 1 point on a share nine times in ten, but another choice of orbitals often changes a share by 10 to 60% of itself, and typically moves a centre by 0.1 eV, or by 0.3 for an early metal's d and 0.7 for a metal's p."}, "notes": ["Our DFT code projects the states on free atoms' orbitals, made orthogonal by Löwdin's method, and our own script averages over energy, so counts and shares are approximate.", "A shell's centre is the mean energy of the middle 80% of its filled states, over all its element's atoms, and its marks are the means around their 10% and 90% points. Its count includes its share of the bonds, so a formally empty shell has one too.", "Energies are from the Fermi level, and states are counted down to −12 eV, or −17 for Ga 4s and Ga 4p. A shell may have gaps between its marks, so its centre is a mean and needn't be a level. Weight in a distant band can pull a mark far out, and the centre too.", "Densities of states are of both spins, and are converged to about 5%, except beside narrow peaks and in dips. Those at the Fermi level are averaged over about 0.1 eV, so beside a steep edge they take in its tail.", "The rest of the states lies in shells that aren't named, such as most elements' outer s, or in no orbital, as between the atoms. Most metals' empty p shells aren't projected on, so their neighbours' counts and shares take in part of that weight.", "The empty d shell of Ca is projected on for the shares, and not for the counts.", "The d shell of Ca is wide enough to take in part of the neighbours' states, so its weight at the Fermi level can be too high."], "caution": "The crystal's structure or ground state is in some doubt; see the notes after the results.", "values": {"filled_shells": {"Rh 4d": {"electrons_per_atom": 8.5, "centre_eV": -2.42, "lower_mark_eV": -4.2, "upper_mark_eV": -1.2}, "Ga 4s": {"electrons_per_atom": 1.2, "centre_eV": -6.91, "lower_mark_eV": -8.4, "upper_mark_eV": -2.9}, "Ga 4p": {"electrons_per_atom": 2.3, "centre_eV": -2.93, "lower_mark_eV": -5.7, "upper_mark_eV": -0.8}}, "states_at_the_fermi_level_per_eV_per_atom": 0.25, "mean_states_per_eV_per_atom_in_ranges_from_the_fermi_level": {"−1.5 to 0 eV": 0.61, "−0.3 to 0 eV": 0.19, "0 to 0.3 eV": 0.41, "0 to 1.5 eV": 0.47}, "shares_at_the_fermi_level_percent": {"Ga 4p": 47, "Rh 4d": 31, "Ca 3d": 11, "Ga 4s": 4, "the rest": 7}, "states_at_the_fermi_level_per_eV_per_atom_of_its_element": {"Ca 3d": 0.13, "Rh 4d": 0.19, "Ga 4s": 0.027, "Ga 4p": 0.29}}, "structure": {"cell": {"a": 4.287, "c": 9.86}, "sites": [["Ca", "2a", 0, 0, 0], ["Rh", "4d", 0, 0.5, 0.25], ["Ga", "4e", 0, 0, 0.3681]], "relaxed_in": "r²SCAN", "starting_structure": "a calculated one from the Open Quantum Materials Database"}, "ground_state": {"method": "r²SCAN", "program": "our DFT code", "energy_above_hull_meV_per_atom": 0, "magnetic_order": "none"}, "notes_on_the_results": {"notes": ["Within 1.5 eV of the Fermi level the density of states, per eV and atom and averaged over about 0.1 eV, is highest (1.35) at the lower end of that range. Within 1.5 eV of the Fermi level it is lowest (0.17) at −0.25 eV.", "The remaining notes are on the crystal's structure and ground state.", "Learned potentials relaxed some other structures of this formula and put them higher, and DFT didn't calculate them, so one may still be lower."]}, "run_times": {"this_property": ["Our DFT code, r²SCAN single point with density of states, 2 runs (5 atoms, 9×9×9 k-mesh, 17×17×17 k-mesh for the density of states): 28 to 29 s each on 4 vCPUs (AMD EPYC).", "Of these, the runs added for the analysis of the shells (methods run: r²SCAN) used 1.9 vCPU-minutes.", "Of these, the runs added for the analysis of the Fermi level (methods run: r²SCAN) used 1.9 vCPU-minutes.", "A calculation may also rest on runs that weren't added for it."]}}